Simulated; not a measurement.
{"formula": "C11H11CaNO7", "space_group": "P-1", "property": "band gap", "method": {"name": "HSE06, without phonons or spin–orbit coupling, but for the values that name the coupling", "program": "dft", "known_error": "In our tests on 150 semiconductors to which it gave 1 to 4 eV, HSE06 missed the measured gap by 0.3 eV on average, and was up to about 1 eV too narrow in ionic ones."}, "notes": ["Coordinates of k are in the reciprocal axes of the conventional cell."], "caution": "The crystal's structure or ground state is in some doubt; see the notes after the results.", "values": {"band_gap_eV": 3.05, "gap_type": "direct", "valence_top_at": "Γ", "conduction_bottom_at": "Γ", "least_direct_gap_eV": 3.05, "band_gap_with_spin_orbit_eV": 3.05}, "structure": {"cell": {"a": 8.203, "b": 8.704, "c": 9.657, "alpha": 65.47, "beta": 78.49, "gamma": 74.1}, "sites": [["Ca", "2i", 0.1707, 0.1378, 0.4666], ["C", "2i", 0.0413, 0.7126, 0.8484], ["C", "2i", 0.1754, 0.7391, 0.4435], ["C", "2i", 0.2628, 0.6198, 0.0159], ["C", "2i", 0.2526, 0.4487, 0.8692], ["C", "2i", 0.3316, 0.0206, 0.9735], ["C", "2i", 0.344, 0.618, 0.469], ["C", "2i", 0.366, 0.0299, 0.1045], ["C", "2i", 0.371, 0.4558, 0.4581], ["C", "2i", 0.4394, 0.9629, 0.7322], ["C", "2i", 0.4737, 0.6599, 0.5112], ["C", "2i", 0.4684, 0.9875, 0.8683], ["O", "2i", 0.0388, 0.2984, 0.2427], ["O", "2i", 0.0575, 0.6909, 0.4137], ["O", "2i", 0.1466, 0.8822, 0.4573], ["O", "2i", 0.1676, 0.0463, 0.9507], ["O", "2i", 0.2467, 0.4112, 0.4182], ["O", "2i", 0.2855, 0.0049, 0.6992], ["O", "2i", 0.4366, 0.0994, 0.3411], ["N", "2i", 0.1788, 0.5988, 0.908], ["H", "2i", -0.0004, 0.1812, 0.1106], ["H", "2i", 0.1453, 0.5113, 0.4095], ["H", "2i", 0.172, 0.0432, 0.8484], ["H", "2i", 0.1878, 0.7286, 0.045], ["H", "2i", 0.1686, 0.4372, 0.8016], ["H", "2i", 0.2749, 0.5022, 0.1196], ["H", "2i", 0.2619, 0.0553, 0.1859], ["H", "2i", 0.2696, 0.3342, 0.9745], ["H", "2i", 0.3897, 0.644, -0.0346], ["H", "2i", 0.3772, 0.46, 0.804], ["H", "2i", 0.4527, 0.7821, 0.5238]], "relaxed_in": "r²SCAN+rVV10", "starting_structure": "a measured one from the Crystallography Open Database"}, "ground_state": {"method": "r²SCAN+rVV10", "program": "dft", "energy_above_hull_meV_per_atom": 165, "band_gap_eV": 2.26, "magnetic_order": "none"}, "notes_on_the_results": {"notes": ["The valence bands are as high at a point near k = (0.38, 0.24, 0.27), to within 0.01 eV.", "Spin–orbit coupling doesn't change the gap in r²SCAN on this structure, and so is taken not to change HSE06's.", "The remaining notes are on the crystal's structure and ground state.", "Its volume ends 8% smaller than in the measured structure from which it began."]}, "run_times": {"this_property": ["HSE06 single point with band energies (62 atoms, 18 k-points, bands at 7 k-points): 52 s on 32 vCPUs (AMD EPYC).", "r²SCAN single point, 2 runs (62 atoms): 10 s (18 k-points) and 24 s (80 k-points) on 16 vCPUs (AMD EPYC).", "r²SCAN single point with band energies, 2 runs (62 atoms, 18 k-points): 16 s (bands at 30 k-points) and 33 s (bands at 97 k-points) on 16 vCPUs (AMD EPYC).", "r²SCAN+SOC single point with band energies (62 atoms, 18 k-points, with a search for the band edges over many further k-points): 35 s on 16 vCPUs (AMD EPYC).", "Together these used 59 vCPU-minutes.", "Of these, the runs added for a study of the band edges with spin–orbit coupling (methods run: r²SCAN, r²SCAN+SOC) used 31 vCPU-minutes.", "A calculation may also rest on runs that weren't added for it."]}}